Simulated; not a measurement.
{"material": "ZrO2 with Al on 6.25% of the cation sites and compensating vacancies on 1.56% of the O sites, with the dopants in quasi-random arrangement 2, stress-free", "series": ["ZrO2 with 2 Al on cation sites and 1 anion vacancy, in a cell of 32 formula units, stress-free: the dopants' arrangement changes", "ZrO2 with 2 X on cation sites and 1 anion vacancy, in a cell of 32 formula units, with the dopants in quasi-random arrangement 2, stress-free: the element X changes", "ZrO2 with 2n Al on cation sites and n anion vacancies, in a cell of 32 formula units, with the dopants in quasi-random arrangement 2, stress-free: the number n changes"], "method": "Plane-wave PAW DFT in our DFT code, with static nuclei, in a neutral periodic cell of 32 formula units, Zr30Al2O63. Structures were searched with the learned potential PET-MAD, which also proposed the steps, and relaxed on r²SCAN+rVV10's forces at the k-point (¼, ¼, ¼). Values in r²SCAN, PBEsol and LDA are each relaxed again in that functional, on its own lattice, and HSE06's are single points on the r²SCAN+rVV10 structures. Energies, gaps and charges are taken on four k-points that include Γ, after a search for lower electronic states, which also tries spin in the main method, and in the others if the gap is narrow. A gap is between the last filled and the first empty level there, a defect's included. The smooth cutoff is centred at 570 eV, or 510 eV in HSE06. The cell's edges are free and its angles held. The polar phase's long axis is a, its polar and spacer layers alternate along b, and its polar axis is c. Space groups are those of the pure oxides. The starting state was tested for a plateau by relaxing its atoms further, towards 0.001 eV/Å, and then its cell if they moved, and any fall of over 0.5 meV per formula unit was kept. The reversed states and any minimum on a route weren't tested so. The cations are in one fixed quasi-random arrangement. Coordinations are Hoppe's effective ones, with their weighted bond lengths. The dopants' and vacancies' sites aren't searched again in the reversed state, so it can differ in energy. Uniform reversal is a climbing elastic band on which the rows of anions along c are held in step, as is the ions' net shift along a and b. The atoms are otherwise free. A barrier is its top over the starting state. That top wasn't tested for a second unstable direction, so a lower way may lie beside it. The polarisation is half the charge that a reversal moves along c, by Berry phases. Those phases, and the images' and the reversed state's energies, are at (¼, ¼, ¼). The steepest slope is the field along c at which the band's own path would run downhill throughout. Nothing is relaxed in a field, so it only estimates the intrinsic coercive field. Real films switch by nuclei and moving walls, at lower fields. The free path holds no atoms, and its barrier depends on the cell's size. It was searched with PET-MAD, on which its way between the saddles rests. The other methods have only the saddle that is highest in the main one.", "known_errors": ["The checks against measurements give mean differences, for r²SCAN+rVV10 unless another method is named. Our marks were set beforehand. A value's is in brackets, and changes between compositions or stresses have to be within 50% of their size, with 80% going the right way.", "The polarisation by the tetragonal route, against spontaneous ones inferred from Y-doped HfO2 films: 12% off on 3 values (mark 20%). This met our marks.", "That polarisation, against √3 times the remanent one of (111) HfO2 films with Ce, Y or Zr: 2.1 times as large on 5 values (mark 20%); the changes are 46% off; 2 of 2 go the right way. This missed our marks. A remanent value counts only the part of a film that is polar and switches.", "The steepest slope of a uniform reversal's energy against its polarisation, on the route where it's least, against the coercive fields along c of (111) HfO2 films with Ce, Y or Zr: 7.7 times as large on 5 values (mark 50%). This missed our marks. Films switch by nuclei and moving walls.", "Barriers have no measured values. Other dopants weren't checked, nor the effects of vacancies or strain.", "VASP's r²SCAN+rVV10 differs by 4% on 22 barriers (of 74 meV per formula unit on average).", "In undoped crystals, on 24 barriers (of 106 meV per formula unit on average), the differences from the RPA are 5% for r²SCAN+rVV10, 7% for r²SCAN, 5% for PBEsol, 9% for LDA and 12% for HSE06.", "The free path is searched twice, the second time harder, and the lower sound one is kept. ", "Our DFT code warns that the Berry phases' mesh is coarse, but 2×2×4 k-points changed 15 polarisations by 0.3% at most.", "Another quasi-random arrangement of the dopants changed 48 uniform barriers by 11% on average, and 37 meV per formula unit at most."], "doubts": ["Some of these results are doubtful; see the notes after them."], "starting_state": {"r²SCAN+rVV10": {"a_b_c_A": [5.278, 5.047, 5.072], "volume_per_cation_site_A3": 33.78, "by_element": {"Al": {"coordination": 4.8, "bond_A": 1.877, "bader_charge_e": 2.58}, "Zr": {"coordination": 6.5, "bond_A": 2.138, "bader_charge_e": 2.69}, "O": {"coordination": 3.3, "bond_A": 2.117, "bader_charge_e": -1.36}}, "mean_anion_shifts_from_fluorite_A": {"tetragonal_along_a": 0.37, "polar_along_c": 0.242, "antipolar_along_c": 0.269}}, "gap_eV": {"r²SCAN+rVV10": 4.2, "HSE06": 5.34}}, "uniform_reversal": {"by the tetragonal structure": {"motion": "The threefold oxygens go back through their fluorite sites, and the same layers end polar.", "barrier_meV_per_formula_unit": {"r²SCAN+rVV10": 22.8, "HSE06": 23.6}, "polarisation_uC_per_cm2": {"r²SCAN+rVV10": 44.2, "r²SCAN": 41.3, "PBEsol": 45.2, "LDA": 48.0}, "reversed_state's_energy_meV_per_formula_unit": {"r²SCAN+rVV10": 0.1, "r²SCAN": 0.1, "PBEsol": 0.1, "LDA": 0.1}, "no_field": "In r²SCAN+rVV10, r²SCAN, PBEsol and LDA the band takes another way, or is too irregular for one.", "r²SCAN+rVV10": {"band": "It began as a straight one by the undistorted tetragonal structure, since a band by way of the relaxed tetragonal minimum was higher.", "anions'_mean_travel_against_the_cations_A": 0.484, "effective_charge_of_an_anion_over_that_travel_e": -1.96, "images": {"charge_switched_uC_per_cm2": [0.0, 6.6, 14.5, 25.6, 33.2, 33.1, 44.2, 35.3, 55.4, 62.9, 74.1, 81.9, 88.4], "energy_meV_per_formula_unit": [0.0, 5.1, 16.1, 22.8, 20.7, 20.7, 17.9, 16.9, 20.8, 22.8, 16.0, 5.1, 0.1], "largest_force_left_eV_per_A": 0.07}}, "top": {"r²SCAN+rVV10": {"a_b_c_A": [5.243, 5.074, 5.076], "volume_per_cation_site_A3": 33.76, "by_element": {"Al": {"coordination": 4.8, "bond_A": 1.874, "bader_charge_e": 2.58}, "Zr": {"coordination": 6.3, "bond_A": 2.132, "bader_charge_e": 2.69}, "O": {"coordination": 3.1, "bond_A": 2.11, "bader_charge_e": -1.36}}, "mean_anion_shifts_from_fluorite_A": {"tetragonal_along_a": 0.315, "polar_along_c": -0.098, "antipolar_along_c": -0.12}}, "gap_eV": {"r²SCAN+rVV10": 4.45, "HSE06": 5.59}}}, "with the layers changing roles": {"motion": "The spacer layers turn polar as the polar ones turn into spacers. Halfway is the Pbcn structure, or the tetragonal one where the antipolar shift vanishes.", "barrier_meV_per_formula_unit": {"r²SCAN+rVV10": 18.6, "r²SCAN": 17.7, "PBEsol": 18.8, "HSE06": 19.3}, "polarisation_uC_per_cm2": {"r²SCAN+rVV10": 44.0, "r²SCAN": 41.1, "PBEsol": 45.8, "LDA": 48.5}, "steepest_slope_as_a_field_there_and_back_MV_per_cm": {"r²SCAN": [5.5, 6.1], "PBEsol": [5.8, 6.6], "LDA": [5.5, 6.5]}, "reversed_state's_energy_meV_per_formula_unit": {"r²SCAN+rVV10": -2.9, "r²SCAN": -2.3, "PBEsol": -4.4, "LDA": -6.2}, "no_field": "In r²SCAN+rVV10 the band takes another way, or is too irregular for one.", "antipolar_shift_near_halfway_A": {"r²SCAN+rVV10": 0.05, "r²SCAN": 0.06, "PBEsol": 0.05, "LDA": 0.04}, "r²SCAN+rVV10": {"anions'_mean_travel_against_the_cations_A": 0.48, "effective_charge_of_an_anion_over_that_travel_e": -1.96, "images": {"charge_switched_uC_per_cm2": [0.0, 10.5, 24.3, 43.5, 41.9, 49.3, 41.7, 41.2, 56.4, 64.9, 73.2, 80.6, 88.1], "energy_meV_per_formula_unit": [0.0, 9.4, 18.6, 9.5, 10.1, 10.0, 9.9, 10.5, 13.2, 16.0, 11.6, 2.4, -2.9], "largest_force_left_eV_per_A": 0.05}}, "top": {"r²SCAN+rVV10": {"a_b_c_A": [5.243, 5.072, 5.078], "volume_per_cation_site_A3": 33.76, "by_element": {"Al": {"coordination": 4.8, "bond_A": 1.872, "bader_charge_e": 2.58}, "Zr": {"coordination": 6.3, "bond_A": 2.132, "bader_charge_e": 2.69}, "O": {"coordination": 3.1, "bond_A": 2.11, "bader_charge_e": -1.36}}, "mean_anion_shifts_from_fluorite_A": {"tetragonal_along_a": 0.317, "polar_along_c": 0.105, "antipolar_along_c": 0.126}}, "gap_eV": {"r²SCAN+rVV10": 4.45, "HSE06": 5.59}}}, "across the cation planes": {"motion": "The threefold oxygens go on through a plane of cations, by the Pbcm structure. That moves charge the opposite way to the other two routes.", "barrier_meV_per_formula_unit": {"r²SCAN+rVV10": 134.6, "r²SCAN": 153.3, "PBEsol": 136.6, "LDA": 126.4, "HSE06": 175.4}, "polarisation_uC_per_cm2": {"r²SCAN+rVV10": 75.2, "r²SCAN": 77.0, "PBEsol": 74.8, "LDA": 74.4}, "steepest_slope_as_a_field_there_and_back_MV_per_cm": {"r²SCAN+rVV10": [13.8, 13.2], "r²SCAN": [15.7, 14.2], "PBEsol": [13.5, 13.7], "LDA": [12.7, 13.3]}, "reversed_state's_energy_meV_per_formula_unit": {"r²SCAN+rVV10": 9.7, "r²SCAN": 13.6, "PBEsol": 9.6, "LDA": 6.9}, "r²SCAN+rVV10": {"anions'_mean_travel_against_the_cations_A": 0.795, "effective_charge_of_an_anion_over_that_travel_e": -2.02, "images": {"charge_switched_uC_per_cm2": [0.0, 7.8, 17.7, 31.5, 51.6, 79.8, 97.5, 116.4, 131.7, 142.1, 150.3], "energy_meV_per_formula_unit": [0.0, 7.5, 33.8, 64.5, 106.4, 134.6, 120.0, 77.9, 36.3, 15.1, 9.7], "largest_force_left_eV_per_A": 0.03}}, "top": {"r²SCAN+rVV10": {"a_b_c_A": [5.27, 5.003, 4.934], "volume_per_cation_site_A3": 32.53, "by_element": {"Al": {"coordination": 4.8, "bond_A": 1.905, "bader_charge_e": 2.58}, "Zr": {"coordination": 6.2, "bond_A": 2.13, "bader_charge_e": 2.67}, "O": {"coordination": 3.0, "bond_A": 2.1, "bader_charge_e": -1.35}}, "mean_anion_shifts_from_fluorite_A": {"tetragonal_along_a": 0.369, "polar_along_c": 0.647, "antipolar_along_c": 0.645}}, "gap_eV": {"r²SCAN+rVV10": 3.75, "HSE06": 4.86}}}}, "easiest_uniform_route": {"r²SCAN+rVV10": "with the layers changing roles", "HSE06": "with the layers changing roles"}, "lowest_free_path_found": {"search": "PET-MAD relaxed 14 paths, towards 3 reversed states. The one that was kept, by its r²SCAN+rVV10 top, began as the route with the layers changing roles, taken as a moving front. It has 2 high summits in PET-MAD, of which r²SCAN+rVV10 refined 1.", "barrier_meV_per_formula_unit": {"r²SCAN+rVV10": 12.5, "r²SCAN": 12.4, "PBEsol": 12.9, "LDA": 10.0, "HSE06": 12.4}, "r²SCAN+rVV10": {"barrier_eV_per_cell": 0.4, "barrier_over_the_lowest_uniform_one": 0.67, "rows_of_oxygen_at_the_top": {"under a fifth of the way": 7, "on their way": 9, "over four fifths of the way": 0}}, "top": {"r²SCAN+rVV10": {"a_b_c_A": [5.247, 5.068, 5.086], "volume_per_cation_site_A3": 33.8, "by_element": {"Al": {"coordination": 4.8, "bond_A": 1.867, "bader_charge_e": 2.58}, "Zr": {"coordination": 6.3, "bond_A": 2.133, "bader_charge_e": 2.69}, "O": {"coordination": 3.1, "bond_A": 2.11, "bader_charge_e": -1.36}}, "mean_anion_shifts_from_fluorite_A": {"tetragonal_along_a": 0.326, "polar_along_c": 0.124, "antipolar_along_c": 0.15}}, "gap_eV": {"r²SCAN+rVV10": 4.42, "HSE06": 5.56}}}, "changes": {"from": "ZrO2 with Al on 6.25% of the cation sites and compensating vacancies on 1.56% of the O sites, stress-free", "the barrier to uniform reversal with the layers changing roles, in meV per formula unit": {"r²SCAN+rVV10": -7.8, "r²SCAN": -7.0, "PBEsol": -8.9, "HSE06": -5.7, "methods_agree_on_the_sign": "yes among these, but there is no value in LDA", "note": "The other case's record lists a doubt on this."}, "the barrier to uniform reversal across the cation planes, in meV per formula unit": {"r²SCAN+rVV10": 8.0, "r²SCAN": 13.6, "PBEsol": 10.1, "LDA": 4.3, "HSE06": 17.4, "methods_agree_on_the_sign": "yes"}, "the barrier on the lowest free path found, in meV per formula unit": {"r²SCAN+rVV10": -11.4, "r²SCAN": -9.7, "PBEsol": -11.5, "LDA": -16.4, "HSE06": -9.7, "methods_agree_on_the_sign": "yes"}, "the polarisation that reverses across the cation planes, in μC/cm²": {"r²SCAN+rVV10": 1.4, "r²SCAN": 1.8, "PBEsol": 2.6, "LDA": 2.1, "methods_agree_on_the_sign": "yes"}}, "r²SCAN+rVV10_structure_at_the_top_with_the_layers_changing_roles": {"cell_A": [[10.486, 0.0, 0.0], [0.0, 10.144, 0.0], [0.0, 0.0, 10.155]], "fractional_positions": {"Al": "0.0610 0.9727 0.9888; 0.9815 0.2700 0.2809", "Zr": "0.0100 0.0198 0.4946; 0.9857 0.2492 0.7672; 0.0133 0.4896 0.0219; 0.0067 0.5138 0.5115; 0.9897 0.7500 0.2558; 0.9944 0.7582 0.7681; 0.2443 0.0022 0.2502; 0.2345 0.0111 0.7447; 0.2546 0.2373 0.0104; 0.2563 0.2494 0.4996; 0.2480 0.4923 0.2610; 0.2320 0.5021 0.7573; 0.2569 0.7373 0.0124; 0.2526 0.7496 0.5044; 0.5094 0.9980 0.0059; 0.4999 0.9983 0.5141; 0.4988 0.2428 0.2590; 0.4872 0.2500 0.7564; 0.5066 0.5042 0.0020; 0.5037 0.5045 0.5085; 0.4924 0.7416 0.2598; 0.4875 0.7453 0.7548; 0.7376 0.9889 0.2727; 0.7448 0.0125 0.7622; 0.7439 0.2581 0.0072; 0.7584 0.2458 0.5070; 0.7462 0.4983 0.2598; 0.7450 0.5110 0.7601; 0.7572 0.7546 0.0115; 0.7609 0.7471 0.5166", "O": "0.1425 0.0970 0.1084; 0.1007 0.1587 0.3681; 0.1398 0.1435 0.6248; 0.0927 0.1113 0.8731; 0.0893 0.3650 0.1695; 0.1694 0.4101 0.4237; 0.0751 0.3987 0.6644; 0.1541 0.3718 0.9042; 0.1511 0.6124 0.1361; 0.1024 0.6485 0.3886; 0.1444 0.6413 0.6392; 0.1004 0.6232 0.8906; 0.0938 0.8631 0.1323; 0.1582 0.9025 0.4005; 0.0832 0.8976 0.6465; 0.1738 0.8745 0.8902; 0.4022 0.1134 0.1343; 0.3530 0.1162 0.3801; 0.3894 0.1210 0.6311; 0.3481 0.1085 0.8834; 0.3398 0.3507 0.1578; 0.4134 0.3607 0.4012; 0.3311 0.3614 0.6563; 0.4094 0.3538 0.9110; 0.3993 0.6116 0.1352; 0.3533 0.6185 0.3832; 0.3896 0.6191 0.6308; 0.3523 0.6080 0.8842; 0.3392 0.8557 0.1566; 0.4083 0.8596 0.4038; 0.3384 0.8668 0.6500; 0.4211 0.8477 0.9138; 0.6640 0.1219 0.1360; 0.6042 0.1227 0.3871; 0.6431 0.1379 0.6355; 0.5963 0.1371 0.8868; 0.5965 0.3791 0.1475; 0.6608 0.3803 0.4018; 0.5805 0.3956 0.6584; 0.6554 0.3957 0.9013; 0.6515 0.6256 0.1314; 0.6052 0.6212 0.3787; 0.6419 0.6355 0.6318; 0.6023 0.6368 0.8820; 0.5902 0.8815 0.1566; 0.6523 0.8778 0.4117; 0.5848 0.8946 0.6643; 0.6706 0.8984 0.9112; 0.8615 0.1304 0.3605; 0.8932 0.1181 0.6304; 0.8431 0.1389 0.8864; 0.8494 0.3329 0.1647; 0.9157 0.3702 0.4078; 0.8287 0.3612 0.6559; 0.9008 0.3793 0.9032; 0.8986 0.6068 0.1407; 0.8534 0.6213 0.3877; 0.8946 0.6221 0.6395; 0.8502 0.6374 0.8827; 0.8399 0.8631 0.1591; 0.9042 0.8744 0.4004; 0.8339 0.8611 0.6638; 0.9289 0.8831 0.9123"}}, "notes_on_the_results": {"doubts": ["In r²SCAN the band by the tetragonal structure settled on another way than in r²SCAN+rVV10, so its top (22.7 meV per formula unit) isn't counted as this route's barrier.", "In PBEsol the band by the tetragonal structure doubles back, so its top (22.5 meV per formula unit) isn't counted as this route's barrier.", "In LDA the band by the tetragonal structure doubles back, so its top (19.3 meV per formula unit) isn't counted as this route's barrier."]}, "run_times": ["tighter r²SCAN+rVV10 relaxations of the phases in our DFT code, 4 runs (95 atoms): 63 to 361 s each on 8 vCPUs (AMD EPYC 9755).", "one route's r²SCAN+rVV10 relaxations and elastic bands in our DFT code, with starts and steps from PET-MAD, 3 runs (95 atoms): 362 to 756 s each on 16 vCPUs (AMD EPYC).", "one route's r²SCAN+rVV10 relaxations and elastic bands in our DFT code, with starts and steps from PET-MAD (95 atoms): 861 s on 8 vCPUs (AMD EPYC 9755).", "a search for paths with PET-MAD, and its r²SCAN+rVV10 saddles in our DFT code, 2 runs (95 atoms): 820 to 1,027 s each on 16 vCPUs (AMD EPYC).", "r²SCAN+rVV10 single points in our DFT code, with a search for lower electronic states and Bader charges (95 atoms): 1,212 s on 8 vCPUs (AMD EPYC).", "the phases, bands and saddle relaxed again in r²SCAN, in our DFT code, with steps from PET-MAD (95 atoms): 2,066 s on 8 vCPUs (AMD EPYC).", "tighter r²SCAN relaxations of the phases in our DFT code (95 atoms): 320 s on 8 vCPUs (AMD EPYC 9755).", "r²SCAN single points in our DFT code, with a search for lower electronic states (95 atoms): 886 s on 8 vCPUs (AMD EPYC 9755).", "the phases, bands and saddle relaxed again in PBEsol, in our DFT code, with steps from PET-MAD (95 atoms): 790 s on 8 vCPUs (AMD EPYC).", "tighter PBEsol relaxations of the phases in our DFT code (95 atoms): 112 s on 8 vCPUs (AMD EPYC).", "PBEsol single points in our DFT code, with a search for lower electronic states (95 atoms): 166 s on 8 vCPUs (AMD EPYC 9755).", "the phases, bands and saddle relaxed again in LDA, in our DFT code, with steps from PET-MAD (95 atoms): 1,200 s on 8 vCPUs (AMD EPYC).", "tighter LDA relaxations of the phases in our DFT code (95 atoms): 157 s on 8 vCPUs (AMD EPYC 9755).", "LDA single points in our DFT code, with a search for lower electronic states (95 atoms): 177 s on 8 vCPUs (AMD EPYC 9755).", "HSE06 single points in our DFT code, with a search for lower electronic states (95 atoms): 51 s on one H100.", "r²SCAN+rVV10 single points in our DFT code, with a search for lower electronic states and Berry phases (95 atoms): 1,061 s on 8 vCPUs (AMD EPYC).", "r²SCAN single points in our DFT code, with a search for lower electronic states and Berry phases (95 atoms): 2,685 s on 8 vCPUs (AMD EPYC 9755).", "PBEsol single points in our DFT code, with a search for lower electronic states and Berry phases (95 atoms): 490 s on 8 vCPUs (AMD EPYC 9755).", "LDA single points in our DFT code, with a search for lower electronic states and Berry phases (95 atoms): 464 s on 8 vCPUs (AMD EPYC 9755)."]}